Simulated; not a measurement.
{"formula": "Cs4CaPb3F12", "space_group": "Im-3m", "property": "refractive index and optical absorption", "method": {"name": "r²SCAN with spin–orbit coupling, by independent particles, with the shift that would give HSE06's gap without the coupling, and without excitons, local fields or phonons", "program": "dft", "known_error": "In our tests it missed 15 measured gaps of compounds of Tl, Pb or Bi by 0.4 eV on average, mostly too low, and eight refractive indices were 4% too high."}, "notes": ["Each transition is smeared by 0.1 eV, which limits how well an onset is placed.", "In our tests on five halides of Tl or Pb, HSE06's gap with the coupling was 0.4 to 1.0 eV narrower than the measured one.", "The remaining notes are on the crystal's structure and ground state.", "Without spin–orbit coupling, the gap in r²SCAN of a halide of Tl or Pb is typically about 10% too narrow.", "With spin–orbit coupling a gap in r²SCAN is usually too narrow, so it needn't be nearer the real one than the gap without."], "structure": {"cell": {"a": 9.514}, "sites": [["Cs", "8c", 0.25, 0.25, 0.25], ["Ca", "2a", 0, 0, 0], ["Pb", "6b", 0, 0.5, 0.5], ["F", "12d", 0.25, 0, 0.5], ["F", "12e", 0.2391, 0, 0]], "relaxed_in": "r²SCAN", "starting_structure": "a calculated one from the Alexandria database"}, "values": {"refractive_index_at_long_wavelengths": 1.67, "electronic_permittivity": 2.78, "refractive_index_at_589_nm": 1.7, "abbe_number": 25, "onset_of_direct_absorption_at_1_per_μm_eV": 3.65, "onset_above_band_gap_eV": 0.06, "onset_of_direct_absorption_at_10_per_μm_eV": 4.62, "direct_absorption_at_589_nm_per_μm": 0, "efficiency_of_an_ideal_solar_cell_0.5_μm_thick_by_direct_absorption_percent": 0.7}, "ground_state": {"method": "r²SCAN", "program": "dft", "energy_above_hull_meV_per_atom": 16, "magnetic_order": "none"}, "notes_on_the_results": {"notes": ["Every transition is moved up by 0.68 eV, which without the coupling would make the least direct gap 4.57 eV, as in HSE06. The coupling narrows r²SCAN's least direct gap by 0.98 eV, to 2.92 eV, which the shift makes 3.59 eV. It narrows r²SCAN's band gap by 0.98 eV, and the same change turns the 4.57 eV in HSE06 into 3.59 eV. The calculated cell is nearly 4 copies of a smaller one, whose bands it folds together, so the least direct gap here may be an indirect gap of that smaller cell.", "Up to 11 eV, the mean ε₂, smoothed by 0.1 eV, has peaks of 1.7 at 4.9 eV, 2.0 at 6.4 eV, 1.5 at 8.2 eV and 1.5 at 9.2 eV.", "Without the coupling, by the same functional and shift, absorption would reach 1 per μm at 4.57 eV, which is at its band gap of 4.57 eV; the index at 589 nm would be 1.68; the Abbe number would be 32.2; a film's efficiency would be 0.0%."]}, "run_times": {"this_property": ["HSE06 single point with band energies (20 atoms, 3×3×3 k-mesh, bands at 2 k-points): 30 s on 16 vCPUs (Intel Xeon).", "r²SCAN+SOC single point with band energies (20 atoms, 3×3×3 k-mesh, with a search for the band edges over many further k-points): 11 s on 16 vCPUs (Intel Xeon).", "r²SCAN+SOC single point with independent-particle optics (20 atoms, 4×4×4 k-mesh, 20×20×20 k-mesh for the optics, 346 bands): 24 min on 16 vCPUs (Intel Xeon).", "r²SCAN single point with independent-particle optics (20 atoms, 4×4×4 k-mesh, 20×20×20 k-mesh for the optics, 173 bands): 1.9 min on 16 vCPUs (Intel Xeon).", "r²SCAN single point with independent-particle optics (20 atoms, 4×4×4 k-mesh, 173 bands, k·p interpolation between the k-points): 94 s on 4 vCPUs (Intel Xeon).", "Together these used 7.3 vCPU-hours."]}}